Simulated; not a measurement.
{"formula": "Sr2CoGaN", "space_group": "P4/mmm", "property": "orbital make-up of the electronic states", "method": {"name": "r²SCAN, with Löwdin's projections of the states", "program": "our DFT code", "known_error": "In our tests on 61 crystals, our DFT code and VASP agreed within 0.05 eV on a centre and 1 point on a share nine times in ten, but another choice of orbitals often changes a share by 10 to 60% of itself, and typically moves a centre by 0.1 eV, or by 0.3 for an early metal's d and 0.7 for a metal's p."}, "notes": ["Our DFT code projects the states on free atoms' orbitals, made orthogonal by Löwdin's method, and our own script averages over energy, so counts and shares are approximate.", "A shell's centre is the mean energy of the middle 80% of its filled states, over all its element's atoms, and its marks are the means around their 10% and 90% points. Its count includes its share of the bonds, so a formally empty shell has one too.", "What a shell has below the lowest energy that is counted, as in the 2s bands of N, O and F, is left out, so its count can be short.", "Energies are from the Fermi level, and states are counted down to −12 eV, or −17 for Ga 4s. A shell may have gaps between its marks, so its centre is a mean and needn't be a level. Weight in a distant band can pull a mark far out, and the centre too.", "Densities of states are of both spins, and are converged to about 5%, except beside narrow peaks and in dips. Those at the Fermi level are averaged over about 0.1 eV, so beside a steep edge they take in its tail.", "The rest of the states lies in shells that aren't named, such as most elements' outer s, or in no orbital, as between the atoms. Most metals' empty p shells aren't projected on, so their neighbours' counts and shares take in part of that weight.", "The empty d shell of Sr is projected on for the shares, and not for the counts.", "The d shell of Sr is wide enough to take in part of the neighbours' states, so its weight at the Fermi level can be too high.", "The remaining notes are on the crystal's structure and ground state.", "r²SCAN can give a metal moments that are too large, or that the real one lacks, and can choose the wrong order.", "r²SCAN puts the magnetic metals Cr, Fe and Co too low in energy beside many of their compounds, so this crystal's energy above the hull may be too high."], "structure": {"cell": {"a": 5.514, "c": 3.57}, "sites": [["Sr", "2e", 0, 0.5, 0.5], ["Co", "1a", 0, 0, 0], ["Ga", "1c", 0.5, 0.5, 0], ["N", "1b", 0, 0, 0.5]], "relaxed_in": "r²SCAN", "starting_structure": "a calculated one from the Alexandria database"}, "values": {"filled_shells": {"Co 3d": {"electrons_per_atom": 7.6, "centre_eV": -2.51, "lower_mark_eV": -5.1, "upper_mark_eV": -0.9}, "Ga 4s": {"electrons_per_atom": 1.6, "centre_eV": -5.74, "lower_mark_eV": -6.7, "upper_mark_eV": -3.8}, "Ga 4p": {"electrons_per_atom": 2.7, "centre_eV": -1.11, "lower_mark_eV": -3.0, "upper_mark_eV": -0.3}, "N 2p": {"electrons_per_atom": 4.5, "centre_eV": -3.94, "lower_mark_eV": -6.0, "upper_mark_eV": -1.9}}, "states_at_the_fermi_level_per_eV_per_atom": 0.39, "mean_states_per_eV_per_atom_in_ranges_from_the_fermi_level": {"−1.5 to 0 eV": 0.64, "−0.3 to 0 eV": 0.33, "0 to 0.3 eV": 0.34, "0 to 1.5 eV": 0.59}, "shares_at_the_fermi_level_percent": {"Ga 4p": 43, "Sr 4d": 27, "Co 3d": 14, "N 2p": 6, "Ga 4s": 3, "the rest": 7}, "states_at_the_fermi_level_per_eV_per_atom_of_its_element": {"Sr 4d": 0.26, "Co 3d": 0.28, "Ga 4s": 0.05, "Ga 4p": 0.83, "N 2p": 0.11}}, "ground_state": {"method": "r²SCAN", "program": "our DFT code", "energy_above_hull_meV_per_atom": 116, "magnetic_order": "antiferromagnetic"}, "notes_on_the_results": {"notes": ["Within 1.5 eV of the Fermi level the density of states, per eV and atom and averaged over about 0.1 eV, is highest (1.28) at −1.15 eV. It stays above half of that from −1.28 to −0.58 eV. Within 1.5 eV of the Fermi level it is lowest (0.16) at −1.45 eV."]}, "run_times": {"this_property": ["Our DFT code, r²SCAN single point with density of states, 2 runs (10 atoms, 245 k-points, 1,296-point k-mesh for the density of states, spin-polarised): 53 to 75 s each on 16 vCPUs (Intel Xeon).", "Of these, the runs added for the analysis of the shells (methods run: r²SCAN) used 20 vCPU-minutes.", "Of these, the runs added for the analysis of the Fermi level (methods run: r²SCAN) used 14 vCPU-minutes.", "A calculation may also rest on runs that weren't added for it."]}}